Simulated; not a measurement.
{"material": "amorphous Ge₅Se₈₅Te₁₀", "family": "infrared chalcogenide glasses", "design": {"base": "Se", "second": "Ge", "second_percent": 5, "third": "Te", "third_percent": 10, "fourth": null, "fourth_percent": 0}, "nominal_atomic_percent": {"Ge": 5.0, "Se": 85.0, "Te": 10.0}, "method": "One cell of this glass, which learned potentials quenched from the melt and DFT then relaxed. One cell's values scatter about the glass's. The melts were cooled under a load, which was chosen to bring six trial glasses near their measured densities. So fast a quench leaves more disorder than a real glass has, and the composition may really crystallise or unmix. VASP then calculated the cells in r²SCAN+rVV10 at one k-point, without spin. A cell counts as relaxed if no force is over 0.15 eV/Å. A learned potential proposes how the ions follow a strain or a field, and directions in which it slides are pinned. That can leave one cell's modulus a fifth too high. The moduli are Voigt's averages, an upper bound. Neighbours are counted within 0.4 Å of the sum of their covalent radii but not across four-membered rings, and their means are over the atoms. The mean bond length averages each kind of bond's median. The formation energy is from the elements' crystals and molecules, whose runs had their own cutoff and k-meshes, with no correction. The electrons' responses are plain r²SCAN's. The spectrum is of independent electrons on a finer mesh, with the empty bands raised by HSE06's shift. Tauc's line is fitted where α is 100,000 to 400,000 per cm. The index is at 1550 nm, from that spectrum alone. The index leaves out the defects' absorption, below the Tauc gap or under 0.25 eV in r²SCAN. A nearly gapless cell's index can be a fifth from the others'.", "check_against_measurements": {"summary": "Against measurements on chalcogenide films and glasses, this method's mean error, and its root-mean-square error in a change, were: density 3% low and 4% (32 cases, and 1 with no value); Young's modulus 14% low and 20% (32 cases); index 7% high and 11% (18 cases); dielectric constant κ 4% high and 24% (8 cases, and 2 with no value); Tauc gap 22% low and 29% (27 cases). Over amorphous materials of all sorts, they were 1% high and 2% for 50 bond lengths, and 1% high and 13% for 53 coordination numbers. Between like materials the Tauc gap did no better than predicting no change. There were too few cases to judge dielectric constant κ. No formation energy or thermal conductivity was compared.", "properties": {"density": {"bar": "met", "least_change_taken_as_resolved": "10%"}, "Young's modulus": {"bar": "missed, with an error in a change of 20%, against a bar of 13% and 44% for predicting no change", "least_change_taken_as_resolved": "22%"}, "refractive index": {"bar": "missed, with an error in a change of 11%, against a bar of 3.5% and 22% for predicting no change", "least_change_taken_as_resolved": "13%"}, "mean bond length": {"bar": "missed, with an error in a change of 2.7% among films, against a bar of 2% and 22% for predicting no change", "least_change_taken_as_resolved": "4%"}, "mean coordination number": {"bar": "missed, with an error in a change of 13% (15% among films), against a bar of 10% and 69% for predicting no change", "least_change_taken_as_resolved": "17%"}}, "failed": {"Tauc gap, between like materials": "an error in a change of 29%, against a bar of 9% and 24% for predicting no change"}}, "atoms_in_the_cell": {"Ge": 5, "Se": 85, "Te": 10}, "density_g_per_cm3": 4.37, "youngs_modulus_gpa": 11.565, "mean_coordination": 2.12, "mean_bond_length_angstrom": 2.411, "formation_energy_ev_per_atom": 0.046, "static_dielectric_constant": 10.219, "refractive_index": 2.775, "tauc_gap_ev": 1.331, "bulk_modulus_gpa": 10.474, "shear_modulus_gpa": 4.394, "electronic_dielectric_constant": 7.547, "hse06_gap_between_levels_at_gamma_ev": 1.717, "failures": [], "structure_from_the_learned_potential": {"cubic_cell_side_angstrom": 14.61, "positions_angstrom": {"Ge": [[6.938, 14.502, 12.562], [11.625, 8.938, 4.298], [13.62, 3.765, 5.614], [4.731, 2.034, 14.237], [11.767, 6.054, 6.288]], "Se": [[4.865, 14.28, 11.351], [5.219, 10.085, 3.753], [2.518, 2.491, 7.027], [8.601, 14.564, 10.833], [1.155, 4.462, 4.691], [3.447, 0.335, 13.142], [2.007, 10.06, 13.582], [1.765, 6.672, 10.609], [4.211, 10.23, 14.253], [0.375, 6.33, 3.507], [10.173, 8.726, 9.775], [8.478, 4.699, 0.907], [7.137, 1.616, 4.903], [12.18, 1.858, 1.762], [6.394, 5.467, 11.609], [13.017, 11.047, 0.725], [1.217, 8.127, 8.856], [4.079, 12.911, 8.114], [2.618, 2.137, 9.313], [7.024, 13.268, 14.536], [11.642, 6.941, 1.279], [11.836, 4.714, 4.353], [6.499, 7.65, 0.845], [13.938, 7.58, 13.126], [0.328, 2.697, 9.763], [1.166, 1.655, 0.48], [9.046, 8.171, 13.306], [1.974, 0.421, 6.053], [0.45, 11.611, 1.749], [10.896, 8.736, 11.964], [0.2, 11.996, 7.741], [5.352, 6.347, 7.305], [10.299, 6.32, 9.377], [5.852, 2.539, 9.426], [3.988, 4.31, 14.142], [5.599, 12.081, 2.574], [11.614, 2.679, 10.839], [12.818, 8.177, 6.168], [9.553, 7.842, 4.036], [10.737, 13.509, 13.171], [13.016, 8.56, 2.343], [11.923, 14.113, 2.252], [9.14, 2.258, 3.848], [12.935, 10.733, 8.608], [13.55, 12.586, 11.555], [10.057, 1.361, 7.705], [7.74, 11.062, 11.499], [9.563, 6.29, 7.179], [9.749, 12.11, 7.331], [3.213, 0.208, 2.611], [5.862, 7.888, 10.753], [1.017, 7.029, 0.026], [5.154, 1.334, 1.907], [3.267, 4.538, 1.734], [4.78, 7.914, 13.925], [13.465, 1.41, 5.503], [1.924, 10.467, 11.252], [6.26, 3.6, 5.76], [6.679, 7.817, 8.556], [0.474, 3.278, 13.542], [11.273, 12.258, 9.183], [1.448, 6.639, 7.036], [9.905, 3.206, 9.321], [4.707, 4.238, 10.642], [3.535, 12.684, 1.662], [0.043, 12.84, 3.713], [6.835, 2.212, 13.167], [13.166, 4.766, 7.727], [7.762, 11.813, 8.472], [9.631, 8.114, 1.604], [5.325, 4.665, 2.849], [4.073, 13.966, 6.027], [5.65, 6.992, 2.957], [5.889, 10.416, 5.973], [11.343, 11.29, 4.404], [8.794, 13.491, 3.716], [9.721, 13.642, 1.501], [7.233, 3.669, 7.918], [7.086, 14.013, 9.113], [5.587, 10.512, 10.867], [14.287, 6.01, 11.418], [8.964, 11.206, 4.106], [14.534, 5.401, 1.355], [14.389, 2.024, 2.397], [1.246, 12.705, 11.167]], "Te": [[8.454, 2.18, 1.335], [10.531, 2.106, 13.098], [14.446, 1.445, 11.86], [10.059, 4.894, 13.49], [8.016, 10.681, 13.98], [1.048, 11.182, 5.506], [3.542, 7.493, 5.858], [12.404, 0.571, 7.699], [13.057, 13.395, 14.018], [3.828, 10.395, 7.481]]}}, "structure_relaxed_by_dft": {"cubic_cell_side_angstrom": 14.695, "positions_angstrom": {"Ge": [[6.881, 14.496, 12.609], [11.73, 9.006, 4.346], [13.723, 3.699, 5.611], [4.743, 1.962, 14.435], [11.911, 6.076, 6.31]], "Se": [[4.782, 14.469, 11.42], [5.293, 10.13, 3.691], [2.691, 2.728, 7.361], [8.472, 0.028, 10.792], [1.207, 4.267, 4.65], [3.474, 0.234, 13.339], [1.931, 10.024, 13.663], [1.809, 6.686, 10.55], [4.067, 10.264, 14.508], [0.533, 6.24, 3.586], [10.626, 8.91, 9.758], [8.813, 4.763, 0.964], [7.099, 1.78, 5.062], [11.97, 1.976, 1.682], [7.546, 5.761, 11.851], [12.919, 11.009, 0.699], [1.03, 8.04, 8.796], [4.009, 12.802, 8.207], [2.708, 2.308, 9.643], [6.885, 13.163, 14.513], [11.782, 7.001, 1.354], [11.978, 4.732, 4.356], [6.552, 7.687, 0.842], [14.066, 7.399, 13.194], [0.305, 2.338, 9.81], [0.995, 1.746, 0.566], [9.371, 8.32, 13.241], [2.183, 0.682, 6.3], [0.265, 11.739, 1.694], [11.29, 8.902, 11.971], [0.128, 12.448, 7.596], [5.216, 6.395, 7.557], [10.71, 6.498, 9.428], [6.172, 2.86, 9.75], [4.082, 4.288, 14.266], [5.538, 12.211, 2.647], [11.703, 2.337, 10.921], [12.865, 8.269, 6.269], [9.669, 7.881, 4.024], [10.762, 13.528, 12.905], [13.157, 8.614, 2.382], [11.758, 14.287, 2.046], [9.132, 2.314, 3.988], [13.08, 11.016, 8.454], [13.698, 12.616, 11.538], [10.06, 1.476, 7.677], [7.815, 11.114, 11.478], [9.753, 6.3, 7.319], [9.717, 12.125, 7.261], [3.075, 0.179, 2.683], [5.523, 8.299, 10.802], [1.078, 7.039, 0.055], [5.04, 1.306, 2.048], [3.369, 4.637, 1.766], [4.649, 7.925, 14.251], [13.508, 1.346, 5.484], [1.96, 10.445, 11.323], [6.335, 3.804, 5.958], [6.505, 7.98, 8.647], [0.514, 3.346, 13.594], [11.272, 12.335, 9.114], [1.382, 6.55, 6.988], [10.157, 3.192, 9.419], [5.583, 4.636, 11.195], [3.412, 12.71, 1.785], [14.535, 13.166, 3.506], [6.874, 2.081, 13.388], [13.321, 4.759, 7.719], [7.737, 11.9, 8.43], [9.757, 8.16, 1.607], [5.432, 4.7, 2.882], [4.191, 14.155, 6.307], [5.899, 7.003, 3.022], [5.759, 10.344, 5.97], [11.409, 11.362, 4.401], [8.694, 13.461, 3.615], [9.488, 13.716, 1.39], [7.466, 3.831, 8.061], [7.045, 14.095, 9.02], [5.553, 10.627, 11.038], [14.541, 5.841, 11.48], [9.037, 11.192, 4.017], [14.684, 5.388, 1.408], [14.175, 2.207, 2.348], [1.32, 12.701, 11.272]], "Te": [[8.394, 2.243, 1.509], [10.409, 1.404, 12.987], [14.607, 1.344, 12.057], [9.443, 4.635, 13.208], [8.246, 10.663, 13.939], [0.965, 11.642, 5.36], [3.522, 7.428, 5.913], [12.342, 0.499, 7.623], [13.058, 13.315, 14.038], [3.551, 10.406, 7.298]]}}, "run_times": ["melt and quench on a learned NEP in LAMMPS, and an anneal on PET-MAD-S 1.6, 6 runs (100 atoms): 1,049 to 1,454 s each on 4 vCPUs (AMD EPYC).", "r²SCAN+rVV10 relaxation in VASP, 6 runs (100 atoms): 1,547 to 4,330 s each on 16 vCPUs (AMD EPYC, Intel Xeon).", "r²SCAN response to a field in VASP, 3 runs (100 atoms): 2,254 to 2,890 s each on 16 vCPUs (AMD EPYC).", "r²SCAN+rVV10 force constants in VASP, 3 runs (100 atoms): 589 to 682 s each on 16 vCPUs (AMD EPYC).", "r²SCAN+rVV10 elastic constants in VASP, 6 runs (100 atoms): 927 to 1,599 s each on 16 vCPUs (AMD EPYC, Intel Xeon).", "HSE06 levels in VASP, 4 runs (100 atoms): 192 to 347 s each on 16 vCPUs (AMD EPYC).", "r²SCAN optical spectrum in VASP, 4 runs (100 atoms): 670 to 797 s each on 16 vCPUs (AMD EPYC).", "r²SCAN response to a field in VASP, with no result: 98 s on 16 vCPUs (AMD EPYC)."]}